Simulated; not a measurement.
{"series": "A radical breaks one of a surface atom's bonds (the etchant: H; the surface: α-cristobalite SiO₂(101) with 4.9 single silanols per nm²; the site: 1; the bond: to *O (a back bond); the atom's end groups: F; the atom's bonds to the solid: 3; the atom's replaced neighbours: 1 CH₂)", "what_changes": "the atom that the radical attacks", "about": "These values are gathered from the members' own records, and the series may have further members that aren't given here. A pair of members is compared in the methods that have both. The methods disagree on it if two put it in opposite orders, each by more than any stated margin, and it's otherwise too close to tell if one is within that margin. Signs are counted likewise. A percentage is null where the mean size is within the margin. Agreement between methods doesn't show that they're right.", "quantities": [{"quantity": "the reaction energy, in eV", "methods_and_checks": [{"for": ["its neighbour"], "about": "Plane-wave PAW DFT on slabs in VASP 6.6.1, with no zero-point terms. A learned potential proposed the structures, r²SCAN+rVV10 converged them, and any other method is a single point on those. For five abstractions of H from silanes and germane by H or Br atoms in the gas, whose measured activation energies are 0.03 to 0.22 eV, r²SCAN+rVV10 and HSE06-D3(BJ) gave no barrier, and CCSD(T) on r²SCAN+rVV10's paths was 67% too low, so all missed our mark. The highest step of one atom's removal didn't predict the measured activation energies of eight whole etches of Si and SiO₂, and missed our mark. Three of those, all by halogens or their atoms, had a stage for which no path to a stable product was found, and the other five were off by 0.8 eV on average (about 80%). These checks, and any counts of repeated searches, are from calculations in our DFT code, another code. The quickest 26 of 28 steps that were searched afresh in both codes had the same sort of outcome, though in one a search found only a part of the path. Their r²SCAN+rVV10 barriers and other energies differed by a mean 0.018 eV (under 2%), and by at most 0.05 eV but for two reaction energies (0.13 and 0.28 eV), whose searches probably found different products. The other 2 weren't compared. RPBE has no dispersion term, so can put a state that dispersion binds, as it does a large adsorbed molecule, far too high. The methods' agreement is therefore also counted without it."}, {"for": ["the reacting one"], "about": "Plane-wave PAW DFT on slabs in VASP 6.6.1, with no zero-point terms. A learned potential proposed the structures, r²SCAN+rVV10 converged them, and any other method is a single point on those. For five abstractions of H from silanes and germane by H or Br atoms in the gas, whose measured activation energies are 0.03 to 0.22 eV, r²SCAN+rVV10 and HSE06-D3(BJ) gave no barrier, and CCSD(T) on r²SCAN+rVV10's paths was 67% too low, so all missed our mark. The highest step of one atom's removal didn't predict the measured activation energies of eight whole etches of Si and SiO₂, and missed our mark. Three of those, all by halogens or their atoms, had a stage for which no path to a stable product was found, and the other five were off by 0.8 eV on average (about 80%). These checks, and any counts of repeated searches, are from calculations in our DFT code, another code. The quickest 26 of 28 steps that were searched afresh in both codes had the same sort of outcome, though in one a search found only a part of the path. Their r²SCAN+rVV10 barriers and other energies differed by a mean 0.018 eV (under 2%), and by at most 0.05 eV but for two reaction energies (0.13 and 0.28 eV), whose searches probably found different products. The other 2 weren't compared. RPBE has no dispersion term, so can put a state that dispersion binds, as it does a large adsorbed molecule, far too high. The methods' agreement is therefore also counted without it. A value “on a cluster” is a hybrid's on the slab, corrected to the named method on a cluster that is cut from it, and so isn't independent of that hybrid's."}], "members": [{"member": "its neighbour", "note": "Its own record lists a doubt.", "r²SCAN+rVV10": 1.14, "HSE06-D3(BJ)": 1.19, "rev-vdW-DF2": 0.96, "RPBE": 1.11}, {"member": "the reacting one", "note": "Its own record lists a doubt. It's to the lowest product found. The path's own is +1.96 eV in r²SCAN+rVV10.", "r²SCAN+rVV10": 1.89, "HSE06-D3(BJ)": 2.0, "rev-vdW-DF2": 1.77, "RPBE": 1.79}], "agreement": {"margin": 0.03, "all methods but RPBE": {"on_each_member's_sign": {"agree": 2, "disagree": 0}, "on_each_pair's_order": {"agree": 1, "disagree": 0}}, "all methods": {"on_each_member's_sign": {"agree": 2, "disagree": 0}, "on_each_pair's_order": {"agree": 1, "disagree": 0}}, "HSE06-D3(BJ) against r²SCAN+rVV10": {"on_each_member's_sign": {"agree": 2, "disagree": 0}, "on_each_pair's_order": {"agree": 1, "disagree": 0}, "mean_difference": 0.08, "mean_absolute_difference_as_percent_of_the_mean_size": 5.3, "mean_absolute_difference_in_changes_between_members_as_percent_of_their_mean_size": 8.0}, "rev-vdW-DF2 against r²SCAN+rVV10": {"on_each_member's_sign": {"agree": 2, "disagree": 0}, "on_each_pair's_order": {"agree": 1, "disagree": 0}, "mean_difference": -0.15, "mean_absolute_difference_as_percent_of_the_mean_size": 9.9, "mean_absolute_difference_in_changes_between_members_as_percent_of_their_mean_size": 8.0}, "RPBE against r²SCAN+rVV10": {"on_each_member's_sign": {"agree": 2, "disagree": 0}, "on_each_pair's_order": {"agree": 1, "disagree": 0}, "mean_difference": -0.065, "mean_absolute_difference_as_percent_of_the_mean_size": 4.3, "mean_absolute_difference_in_changes_between_members_as_percent_of_their_mean_size": 9.3}}}]}